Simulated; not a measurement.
{"formula": "V2FeNiIr2Al2", "space_group": "P-4m2", "property": "relaxed structure and formation energy", "method": {"name": "r²SCAN", "program": "dft", "known_error": "On magnetic metals in our tests, it missed measured formation enthalpies by 0.08 eV per atom and volumes by 2% on average. Its competing phases and elements may have used any of our builds. Put on one zero, their energies agreed within 0.13 meV per atom in nine of ten, but about one magnetic run in fifty ended in another state."}, "notes": ["A learned potential took the relaxation's first steps, and DFT finished it. No distortion of lower symmetry was looked for, except any that an order of spins or orbitals brings, so the crystal may be unstable against one.", "The values with spin–orbit coupling rest on a further run, with no atom moved and the spins started along c. All the others leave it out.", "The hull is built from a list of measured and predicted phases of these elements, in the same method. Most of those were relaxed by a learned potential and then loosely by DFT, which in a few left the potential's cell as it was.", "In our tests the cohesive energies of 22 transition metals missed by 0.4 eV per atom on average, and a compound carries its elements' errors in proportion.", "The states at the Fermi level are averaged over about 0.1 eV.", "A label such as Ir1 counts that element's sites, in the structure's order.", "Our list of phases has no other structure of this formula, so none was compared.", "r²SCAN puts the magnetic metals Cr, Fe and Co too low in energy beside many of their compounds, so one that has been made can seem unstable, most of all where that element is among its competing phases. In our tests, the formation energies of CoSb, Co₂P, Zr₂Co, HfCo₂, FeGe, FeSi and Cr₃Si lay about 0.1 to 0.2 eV per atom above measured ones, but those of Pt's alloys with Cr or Fe (CrPt₃, FePt, FePt₃ and Fe₃Pt) lay about as far below.", "r²SCAN can give a metal moments that are too large, or that the real one lacks, and can choose the wrong order."], "caution": "Some of these results are doubtful; see the notes after them.", "structure": {"cell": {"a": 4.155, "c": 6.032}, "sites": [["V", "2g", 0, 0.5, 0.2406], ["Fe", "1a", 0, 0, 0], ["Ni", "1c", 0.5, 0.5, 0.5], ["Ir", "1b", 0.5, 0.5, 0], ["Ir", "1d", 0, 0, 0.5], ["Al", "2g", 0, 0.5, 0.7451]], "relaxed_in": "r²SCAN", "before_relaxation": {"source": "a calculated one from the Open Quantum Materials Database", "space_group": "P-4m2", "cell": {"a": 4.191, "c": 5.953}, "sites": [["V", "2g", 0, 0.5, 0.2422], ["Fe", "1a", 0, 0, 0], ["Ni", "1c", 0.5, 0.5, 0.5], ["Ir", "1b", 0.5, 0.5, 0], ["Ir", "1d", 0, 0, 0.5], ["Al", "2g", 0, 0.5, 0.7462]]}}, "values": {"formation_energy_eV_per_atom": -0.586, "energy_above_hull_meV_per_atom": 72, "cohesive_energy_eV_per_atom": 5.6, "band_gap_eV": 0.0, "states_at_fermi_level_per_eV_per_atom": 0.68, "unenhanced_sommerfeld_coefficient_mJ_per_K2_per_mol_of_atoms": 1.61, "density_g_per_cm3": 10.44, "volume_Å3_per_atom": 13.02, "magnetic_order": "ferrimagnetic", "kind_of_order_is_decided_in_this_method": true, "net_moment_μB_per_formula_unit": 1.84, "formation_energy_with_spin_orbit_eV_per_atom": -0.582, "band_gap_with_spin_orbit_eV": 0.0, "states_at_fermi_level_with_spin_orbit_per_eV_per_atom": 0.7, "dimensions_of_bonding": 3, "is_polar": false, "nearest_neighbours_Å": {"V–Fe": 2.53, "V–Ir": 2.53, "Ir–Al": 2.55, "Ni–Al": 2.55}, "neighbours": {"V": "2 Fe at 2.53 Å, 4 Ir (2 at 2.53 and 2 at 2.60 Å), 2 Ni at 2.60 Å and 6 Al (4 at 2.94, 1 at 2.99 and 1 at 3.04 Å)", "Fe": "4 V at 2.53 Å, 4 Al at 2.58 Å and 6 Ir (4 at 2.94 and 2 at 3.02 Å)", "Ni": "4 Al at 2.55 Å, 4 V at 2.60 Å and 6 Ir (4 at 2.94 and 2 at 3.02 Å)", "Ir1": "4 V at 2.53 Å, 4 Al at 2.58 Å, 4 Fe at 2.94 Å and 2 Ni at 3.02 Å", "Ir2": "4 Al at 2.55 Å, 4 V at 2.60 Å, 4 Ni at 2.94 Å and 2 Fe at 3.02 Å", "Al": "2 Ni at 2.55 Å, 4 Ir (2 at 2.55 and 2 at 2.58 Å), 2 Fe at 2.58 Å and 6 V (4 at 2.94, 1 at 2.99 and 1 at 3.04 Å)"}, "lowest_mixture_of_other_formulas": [{"formula": "IrAl", "space_group": "Pm-3m", "share_of_atoms": 0.345, "formation_energy_eV_per_atom": -1.037, "structure_is_from": "the Materials Project"}, {"formula": "V3Ir", "space_group": "Pm-3n", "share_of_atoms": 0.309, "formation_energy_eV_per_atom": -0.563, "structure_is_from": "the Materials Project"}, {"formula": "Ni5Al3", "space_group": "Cmmm", "share_of_atoms": 0.191, "formation_energy_eV_per_atom": -0.559, "structure_is_from": "the Materials Project"}, {"formula": "VFe7", "space_group": "I4/mmm", "share_of_atoms": 0.143, "formation_energy_eV_per_atom": -0.08, "structure_is_from": "our own calculations"}, {"formula": "NiAl", "space_group": "Pm-3m", "share_of_atoms": 0.012, "formation_energy_eV_per_atom": -0.676, "structure_is_from": "the Materials Project"}], "energy_above_that_mixture_meV_per_atom": 72}, "notes_on_the_results": {"notes": ["The formation energy is relative to bcc V, ferromagnetic bcc Fe, ferromagnetic fcc Ni, fcc Ir and fcc Al.", "In its magnetic order, a distortion shifts atoms by up to 0.01 Å, which is averaged out in the structure that is given."]}, "run_times": {"relaxation_and_ground_state": ["The learned potential PET-OMat, first guess at the structure, which DFT may not use (8 atoms): 9 s on 4 vCPUs (Intel Xeon).", "r²SCAN single point, 16 runs: from 18 s (8 atoms, 400 k-points, light settings) to 2.5 min (16 atoms, 200 k-points, spin-polarised, light settings) on 4 vCPUs (Intel Xeon), summing to 16 min.", "r²SCAN single point, 4 runs (16 atoms, spin-polarised): from 16 s (192 k-points, light settings) to 22 s (400 k-points) on 16 vCPUs (AMD EPYC), summing to 78 s.", "r²SCAN relaxation, 3 runs (spin-polarised): from 16 s (8 atoms, 392 k-points, 7 steps) to 63 s (16 atoms, 400 k-points, 5 steps) on 16 vCPUs, summing to 1.9 min.", "r²SCAN single point with band energies (16 atoms, 400 k-points, bands at 123 k-points, spin-polarised): 42 s on 16 vCPUs (AMD EPYC).", "r²SCAN single point with density of states (16 atoms, 5×5×5 k-mesh, 10×10×10 k-mesh for the density of states, spin-polarised): 24 s on 16 vCPUs (AMD EPYC).", "r²SCAN+SOC single point with density of states (16 atoms, 5×5×5 k-mesh, 10×10×10 k-mesh for the density of states): 97 s on 16 vCPUs (Intel Xeon).", "Together these used 2.6 vCPU-hours."]}}